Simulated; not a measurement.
{"material": "amorphous Al₄₉Hf₃₈Zr₁₃ oxide", "family": "amorphous high-κ oxides", "design": {"base": "Al", "second": "Hf", "second_percent": 38, "third": "Zr", "third_percent": 13, "fourth": null, "fourth_percent": 0, "nitrogen": 0}, "nominal_atomic_percent": {"Al": 17.79, "Hf": 13.79, "O": 63.7, "Zr": 4.72}, "method": "One cell of this glass, which learned potentials quenched from the melt and DFT then relaxed. One cell's values scatter about the glass's. Springs kept the hot anions from pairing. So fast a quench leaves more disorder than a real glass has, and the composition may really crystallise or unmix. VASP then calculated the cells in r²SCAN+rVV10 at one k-point, without spin. A cell counts as relaxed if no force is over 0.15 eV/Å. A learned potential proposes how the ions follow a strain or a field, and directions in which it slides are pinned. That can leave one cell's modulus a fifth too high. The moduli are Voigt's averages, an upper bound. Neighbours are counted within 1.32 times the cation's usual distance to its three nearest anions, and their means are over the cations. The mean bond length averages each kind of bond's median. The formation energy is from the elements' crystals and molecules, whose runs had their own cutoff and k-meshes, with no correction. The electrons' responses are plain r²SCAN's. The spectrum is of independent electrons on a finer mesh, with the empty bands raised by HSE06's shift. Tauc's line is fitted where α is 30,000 to 200,000 per cm, and no gap is given where it ends well below the cells' lowest transitions. The index is at 633 nm, from ε∞ in a finite field, with that spectrum's dispersion.", "check_against_measurements": {"summary": "Against measurements on dense films and bulk glasses of oxides and oxynitrides, this method's mean error, and its root-mean-square error in a change, were: density 1% low and 5% (45 cases); Young's modulus 18% low and 21% (29 cases); index 1% high and 3% (34 cases); dielectric constant κ 3% low and 37% (76 cases); Tauc gap 13% low and 23% (31 cases, and 1 with no value). Over amorphous materials of all sorts, they were 1% high and 2% for 50 bond lengths, and 1% high and 13% for 53 coordination numbers. No formation energy or thermal conductivity was compared.", "properties": {"density": {"bar": "met", "least_change_taken_as_resolved": "12%"}, "Young's modulus": {"bar": "missed, with an error in a change of 21% (23% among films), against a bar of 11% and 64% for predicting no change", "least_change_taken_as_resolved": "26%"}, "refractive index": {"bar": "missed, with an error in a change of 4.1% among films, against a bar of 3.5% and 19% for predicting no change", "least_change_taken_as_resolved": "7%"}, "dielectric constant κ": {"bar": "missed, with an error in a change of 37% (45% among films), against a bar of 15% and 90% for predicting no change", "least_change_taken_as_resolved": "57%"}, "Tauc gap": {"bar": "missed, with an error in a change of 23%, against a bar of 9% and 39% for predicting no change", "least_change_taken_as_resolved": "26%"}, "mean bond length": {"bar": "missed, with an error in a change of 2.7% among films, against a bar of 2% and 22% for predicting no change", "least_change_taken_as_resolved": "4%"}, "mean coordination number": {"bar": "missed, with an error in a change of 13% (15% among films), against a bar of 10% and 69% for predicting no change", "least_change_taken_as_resolved": "17%"}}}, "atoms_in_the_cell": {"Al": 18, "Hf": 14, "O": 63, "Zr": 4}, "density_g_per_cm3": 6.52, "youngs_modulus_gpa": 165.791, "mean_coordination": 5.694, "mean_bond_length_angstrom": 1.995, "formation_energy_ev_per_atom": -3.505, "static_dielectric_constant": 14.522, "refractive_index": 1.95, "tauc_gap_ev": 5.65, "bulk_modulus_gpa": 116.072, "shear_modulus_gpa": 65.689, "electronic_dielectric_constant": 3.714, "hse06_gap_between_levels_at_gamma_ev": 5.674, "failures": [], "structure_from_the_learned_potential": {"cubic_cell_side_angstrom": 10.366, "positions_angstrom": {"Al": [[1.341, 7.63, 0.181], [8.399, 8.115, 0.021], [1.904, 0.246, 2.309], [1.609, 8.264, 3.585], [8.731, 8.517, 6.976], [6.976, 5.496, 9.686], [1.967, 5.606, 5.288], [6.453, 8.154, 4.501], [0.442, 5.684, 2.842], [6.49, 9.474, 1.956], [1.357, 7.692, 7.629], [5.666, 6.731, 1.572], [6.204, 6.666, 6.78], [3.691, 8.95, 1.178], [0.892, 2.763, 7.668], [9.202, 8.713, 2.823], [6.508, 4.149, 7.234], [8.112, 5.764, 2.514]], "Hf": [[2.719, 0.032, 8.709], [10.081, 0.438, 10.047], [0.125, 2.691, 2.147], [5.301, 1.083, 5.78], [2.851, 4.691, 1.283], [4.007, 3.483, 8.271], [0.001, 5.139, 10.103], [4.778, 1.546, 0.799], [6.137, 9.665, 8.78], [8.446, 1.405, 6.586], [5.429, 5.124, 4.176], [3.893, 6.649, 8.94], [9.28, 5.234, 6.827], [7.116, 2.388, 3.097]], "O": [[7.171, 4.399, 3.204], [5.19, 2.929, 4.065], [5.057, 7.058, 5.288], [1.135, 3.68, 0.448], [3.028, 8.341, 8.204], [9.069, 2.19, 3.385], [1.54, 6.52, 9.022], [4.273, 9.831, 10.055], [6.352, 2.915, 1.145], [5.407, 7.931, 7.808], [1.9, 8.812, 1.931], [2.393, 6.904, 6.376], [3.46, 4.752, 9.776], [0.174, 9.324, 3.794], [0.145, 1.941, 6.26], [3.199, 7.456, 0.356], [9.392, 9.971, 6.166], [10.01, 7.275, 7.125], [7.152, 1.562, 5.011], [4.501, 5.533, 2.276], [5.498, 6.42, 10.146], [0.046, 4.293, 8.164], [3.542, 2.882, 1.884], [3.291, 1.39, 5.327], [0.275, 5.031, 5.456], [6.847, 9.016, 0.298], [9.863, 7.13, 10.28], [8.2, 8.809, 8.669], [3.41, 4.668, 4.829], [5.38, 2.791, 6.919], [3.618, 1.89, 9.444], [1.59, 9.587, 6.949], [1.504, 4.104, 3.034], [9.069, 1.953, 0.758], [6.829, 0.285, 7.149], [2.409, 3.444, 7.209], [5.094, 8.361, 2.074], [9.267, 9.32, 1.126], [1.164, 9.278, 9.713], [8.802, 1.314, 8.66], [1.62, 6.592, 3.838], [1.09, 1.351, 8.741], [6.597, 6.706, 3.298], [7.483, 7.782, 5.951], [9.428, 6.944, 3.012], [7.474, 5.973, 7.993], [9.551, 4.682, 2.011], [6.192, 1.129, 9.668], [7.508, 6.517, 0.947], [6.139, 0.748, 2.23], [4.301, 10.363, 7.353], [6.725, 5.166, 5.774], [2.584, 9.247, 4.596], [7.555, 9.057, 3.306], [6.21, 3.937, 9.034], [1.434, 1.443, 3.545], [0.957, 1.043, 1.124], [8.165, 3.446, 7.019], [8.466, 4.506, 9.957], [5.358, 9.528, 5.01], [3.587, 0.265, 1.939], [4.843, 5.385, 7.543], [1.286, 6.118, 1.291]], "Zr": [[7.599, 2.582, 9.884], [3.112, 2.822, 3.968], [0.919, 0.235, 5.37], [3.8, 8.598, 6.162]]}}, "structure_relaxed_by_dft": {"cubic_cell_side_angstrom": 10.353, "positions_angstrom": {"Al": [[1.337, 7.624, 0.194], [8.388, 8.113, 0.016], [1.899, 0.248, 2.299], [1.618, 8.25, 3.583], [8.726, 8.512, 6.965], [6.971, 5.485, 9.686], [1.96, 5.58, 5.299], [6.448, 8.137, 4.497], [0.448, 5.67, 2.863], [6.485, 9.463, 1.959], [1.348, 7.687, 7.628], [5.669, 6.721, 1.576], [6.205, 6.653, 6.784], [3.69, 8.935, 1.183], [0.868, 2.788, 7.648], [9.197, 8.712, 2.823], [6.486, 4.133, 7.233], [8.113, 5.754, 2.518]], "Hf": [[2.712, 0.034, 8.696], [10.068, 0.447, 10.022], [0.129, 2.688, 2.142], [5.289, 1.065, 5.775], [2.851, 4.698, 1.283], [3.986, 3.478, 8.251], [0.005, 5.141, 10.072], [4.764, 1.555, 0.793], [6.122, 9.66, 8.772], [8.434, 1.395, 6.567], [5.427, 5.115, 4.179], [3.886, 6.637, 8.932], [9.207, 5.238, 6.77], [7.101, 2.382, 3.091]], "O": [[7.176, 4.391, 3.213], [5.185, 2.925, 4.053], [5.064, 7.027, 5.286], [1.136, 3.685, 0.439], [3.027, 8.335, 8.205], [9.053, 2.159, 3.368], [1.541, 6.514, 9.02], [4.264, 9.814, 10.048], [6.34, 2.917, 1.14], [5.393, 7.913, 7.801], [1.908, 8.797, 1.926], [2.398, 6.879, 6.389], [3.454, 4.744, 9.755], [0.192, 9.33, 3.774], [0.141, 1.949, 6.243], [3.203, 7.435, 0.362], [9.388, 9.953, 6.146], [9.995, 7.255, 7.118], [7.133, 1.562, 5.002], [4.508, 5.521, 2.286], [5.492, 6.403, 10.144], [0.008, 4.314, 8.125], [3.544, 2.886, 1.869], [3.263, 1.386, 5.339], [0.25, 5.027, 5.415], [6.831, 9.003, 0.3], [9.852, 7.133, 10.272], [8.192, 8.809, 8.655], [3.418, 4.664, 4.831], [5.357, 2.785, 6.901], [3.611, 1.883, 9.414], [1.575, 9.563, 6.951], [1.521, 4.103, 3.027], [9.076, 1.966, 0.735], [6.817, 0.276, 7.127], [2.381, 3.484, 7.183], [5.094, 8.35, 2.085], [9.25, 9.321, 1.129], [1.168, 9.271, 9.71], [8.776, 1.291, 8.639], [1.64, 6.579, 3.847], [1.083, 1.366, 8.713], [6.598, 6.693, 3.303], [7.477, 7.77, 5.95], [9.422, 6.942, 3.029], [7.473, 5.974, 8.003], [9.544, 4.672, 2.033], [6.171, 1.136, 9.637], [7.504, 6.517, 0.958], [6.129, 0.748, 2.216], [4.294, 10.344, 7.343], [6.776, 5.157, 5.776], [2.589, 9.227, 4.601], [7.547, 9.044, 3.308], [6.188, 3.93, 9.033], [1.436, 1.45, 3.53], [0.966, 1.048, 1.11], [8.137, 3.418, 7.045], [8.452, 4.502, 9.968], [5.348, 9.502, 4.999], [3.585, 0.264, 1.938], [4.86, 5.372, 7.517], [1.278, 6.114, 1.302]], "Zr": [[7.593, 2.58, 9.856], [3.114, 2.82, 3.963], [0.937, 0.246, 5.363], [3.8, 8.563, 6.161]]}}, "run_times": ["melt and quench on the learned potential PET-MAD-S 1.6 (with VASP's single points, to correct its pressure), 6 runs (99 to 102 atoms): 7,444 to 11,850 s each on 4 vCPUs (AMD EPYC).", "r²SCAN+rVV10 relaxation in VASP, 6 runs (99 to 102 atoms): 379 to 1,220 s each on 16 vCPUs (AMD EPYC).", "r²SCAN response to a field in VASP, 4 runs (99 to 102 atoms): 1,440 to 2,029 s each on 16 vCPUs (AMD EPYC).", "r²SCAN+rVV10 force constants in VASP, 4 runs (99 to 102 atoms): 436 to 1,321 s each on 16 vCPUs (AMD EPYC, Intel Xeon).", "r²SCAN+rVV10 elastic constants in VASP, 5 runs (99 to 102 atoms): 878 to 1,133 s each on 16 vCPUs (AMD EPYC).", "HSE06 levels in VASP, 4 runs (99 to 102 atoms): 156 to 303 s each on 16 vCPUs (AMD EPYC).", "r²SCAN optical spectrum in VASP, 4 runs (99 to 102 atoms): 506 to 950 s each on 16 vCPUs (AMD EPYC, Intel Xeon).", "r²SCAN+rVV10 elastic constants in VASP, with no result: 914 s on 16 vCPUs (AMD EPYC)."]}